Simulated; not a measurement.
{"formula": "Zr3Pt3Zn2Al", "space_group": "Amm2", "property": "optical response and colour of a metal", "method": {"name": "r²SCAN", "program": "dft", "known_error": "In our tests on 21 metals, its reflectance near 633 nm missed the measured one by 4 percentage points in the median, but by 19 to 28 in copper, TiN and AuAl₂, and in an earlier test by 38 in VN."}, "notes": ["The spectrum is that of independent particles, without local fields or spin–orbit coupling. The free electrons' damping isn't calculated, but taken as 0.1 eV. The transitions between bands are smeared by 0.1 eV, and their lifetimes, which would smooth peaks and dips, are left out.", "A reflectance is a flat surface's at normal incidence, and the colour is that of its mirror reflection in daylight. They and ε are means over polarisations. The film is free-standing and has that mean ε, and the sunlight is AM1.5G. The sphere is far smaller than the wavelength, and a value for a range is a mean over photon energy.", "The lowest plasmon is taken as the first energy at which ε₁ rises through zero with an ε₂ under 2, or under 5 if that zero is sharp. The strongest peak of energy loss can lie far higher. Over 8 eV ε₁ often grazes zero, so the plasmon can be many eV wide, and another zero could have counted. Its energy hasn't been tested against measurement."], "structure": {"cell": {"a": 3.559, "b": 12.473, "c": 7.094}, "sites": [["Zr", "2a", 0, 0, 0], ["Zr", "4d", 0, 0.2033, 0.4111], ["Pt", "2a", 0, 0, 0.6004], ["Pt", "4e", 0.5, 0.163, 0.1138], ["Zn", "4e", 0.5, 0.1336, 0.739], ["Al", "2b", 0.5, 0, 0.3521]], "relaxed_in": "r²SCAN", "starting_structure": "a calculated one from the Open Quantum Materials Database"}, "values": {"unscreened_plasma_energy_of_free_electrons_eV": 3.58, "least_unscreened_plasma_energy_over_polarisations_eV": 2.15, "polarisation_of_plasmon_and_onset": "along a", "lowest_plasmon_eV": 14.9, "interband_onset_eV": null, "reflectance_percent": {"450 nm": 51, "550 nm": 57, "633 nm": 57, "650 nm": 56}, "permittivity_at_633_nm": {"ε1": 5.2, "ε2": 28}, "interband_ε2": {"0.5 eV": 68, "0.75 eV": 45, "1 eV": 23, "1.25 eV": 17, "1.5 eV": 21, "2 eV": 28, "3 eV": 13, "5 eV": 11}, "colour_CIELAB": {"L*": 80, "a*": -1, "b*": 5, "C*": 5}, "sunlight_absorbed_by_an_opaque_piece_percent": 44, "daylight_through_a_10_nm_film_percent": 19, "width_of_hyperbolic_range_eV": 0.0, "absorption_of_a_small_sphere_in_water_um2_per_um3": {"400 to 700 nm": 14, "700 to 1350 nm": 5.3}, "mean_interband_ε2_from_800_to_2500_nm": 32}, "ground_state": {"method": "r²SCAN", "program": "dft", "energy_above_hull_meV_per_atom": 3, "magnetic_order": "none"}, "notes_on_the_results": {"notes": ["The free electrons' plasma energy is 3.58 eV (5.3 along a, 2.5 along b and 2.2 along c). The plasmon is given for light polarised along a, where the crystal conducts best. That polarisation's ε₁ first rises through zero at 1.38 eV, but with an ε₂ of 15 that is too damped to count as a plasmon. The lowest zero that is sharp, or has little loss, is the plasmon at 14.90 eV.", "Up to 8 eV, the mean ε₂ of the transitions between bands has a local peak of 28 at 2.0 eV. For light polarised along a, the ε₂ of the transitions between bands is already over 1 at 0.3 eV, the lowest energy that is looked at, so no onset is given. A clear window, in which it stays under 1 just above the plasmon, is looked for only where the plasmon lies under 5 eV.", "At 633 nm, by axis, ε is −1.2 + 25i along a, 8.5 + 29i along b and 8.3 + 31i along c. Depending on the polarisation, it reflects 58% along a, 56% along b and 57% along c, a contrast of 2 points.", "The absorption of a small sphere of it in water has no strong, clear peak between 0.5 and 5 eV, but rises to 41 μm² per μm³ by 5 eV. The sphere's plasmon needs ε₁ near −3.5 and a small ε₂.", "From 3.57 eV to 4.78 eV, ε₁ is negative for one polarisation and positive for another, and that is the widest of several such stretches. But to count as hyperbolic it has to be larger in size than ε₂ in both, and no such range is 0.05 eV wide. Within that stretch it comes nearest at 4.34 eV, where ε is −1.5 + 12i along a, 1.2 + 10i along b and 1.3 + 9.6i along c."]}, "run_times": {"this_property": ["r²SCAN single point with independent-particle optics (9 atoms, 400 k-points, 200-point k-mesh for the optics, 138 bands, k·p interpolation between the k-points): 1.9 min on 4 vCPUs (AMD EPYC)."]}}